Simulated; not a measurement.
{"formula": "Sc3NiCu2", "space_group": "Cmmm", "property": "Bader charges", "method": {"name": "r²SCAN, with Bader's analysis of the density", "program": "our DFT code", "known_error": "In our tests on over 100 crystals, our DFT code's and VASP's mean charges of an element differed by 0.01 e in the median, and by about 0.3 e at most, in perchlorates, where our DFT code's match a calculation with all the electrons."}, "notes": ["A Bader charge is not an oxidation state: in a salt it's usually smaller, and in an alloy it also counts how the atoms share the space.", "Our own script averages the atoms' charges, and gives any maximum of the density on a bond between two like atoms of a non-metal or metalloid to those atoms.", "Electrons between the atoms, as in an electride, count as an atom's unless the density has a maximum there."], "structure": {"cell": {"a": 4.545, "b": 13.559, "c": 3.212}, "sites": [["Sc", "2a", 0, 0, 0], ["Sc", "4i", 0, 0.3376, 0], ["Ni", "2c", 0.5, 0, 0.5], ["Cu", "4j", 0, 0.1661, 0.5]], "relaxed_in": "r²SCAN", "starting_structure": "a calculated one from the Alexandria database"}, "values": {"mean_charges_e": {"Sc": 1.49, "Ni": -1.64, "Cu": -1.42}, "mean_basin_volumes_Å3": {"Sc": 11.3, "Ni": 21.9, "Cu": 21.6}}, "ground_state": {"method": "r²SCAN", "program": "our DFT code", "energy_above_hull_meV_per_atom": 1, "magnetic_order": "none"}, "run_times": {"this_property": ["Our DFT code, r²SCAN single point with Bader charges (6 atoms, 864 k-points): 30 s on 4 vCPUs (AMD EPYC)."]}}